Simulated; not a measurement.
{"formula": "C10H7ClN4", "space_group": "P-1", "property": "relaxed structure and formation energy", "method": {"name": "r²SCAN+rVV10", "program": "dft", "known_error": "On molecular and organic crystals with hydrogen in our tests, none with a Hubbard U, it put 14 formation energies 0.1 eV per atom below their measured enthalpies, and made volumes 5% too small, on average. Its competing phases and elements may have used any of our builds. Put on one zero, their energies agreed within 0.13 meV per atom in nine of ten, but about one magnetic run in fifty ended in another state."}, "notes": ["The hull is built from a list of measured and predicted phases of these elements, in the same method. Most of those were relaxed by a learned potential and then loosely by DFT, which in a few left the potential's cell as it was.", "The formation energy leaves out zero-point energy, which matters with so much hydrogen.", "The cohesive energy is relative to free atoms, and not to free molecules.", "An organic compound can lie far above the hull and still keep, since its bonds change only over high barriers.", "The groups are judged by their atoms' distances, and leave out bonds to metals.", "A label such as C1 counts that element's sites, in the structure's order.", "The formation energy is relative to graphite, H₂ molecules, N₂ molecules and Cl₂ molecules.", "Our list of phases has no other structure of this formula, so none was compared.", "In a crystal of molecules, the gap in r²SCAN+rVV10 was typically 35 to 45% narrower than by G₀W₀ in our tests."], "values": {"formation_energy_eV_per_atom": 0.049, "energy_above_hull_meV_per_atom": 320, "cohesive_energy_eV_per_atom": 5.13, "band_gap_eV": 3.25, "gap_is_direct": false, "least_direct_gap_eV": 3.27, "density_g_per_cm3": 1.64, "volume_Å3_per_atom": 10.06, "magnetic_order": "none", "covalent_groups_of_non_metals_per_formula_unit": {"C10H7ClN4": 1}, "dimensions_of_bonding": 0, "is_polar": false, "nearest_neighbours_Å": {"C–H": 1.08, "C–N": 1.3, "N–N": 1.36, "C–C": 1.38, "C–Cl": 1.82}, "neighbours": {"C1": "1 H at 1.09 Å, 1 N at 1.30 Å and 1 C at 1.43 Å (N–C–C 125°)", "C2, C3, C5 and C8": "1 H at 1.08 Å and 2 C at 1.38 to 1.40 Å (C–C–C 119 to 121°)", "C4 and C6": "3 C at 1.40 to 1.43 Å", "C7": "2 H at 1.09 Å (112° apart), 1 C at 1.47 Å and 1 Cl at 1.82 Å (C–C–Cl 112°)", "C9 and C10": "2 N at 1.32 to 1.38 Å and 1 C at 1.43 to 1.47 Å", "H1, H2, H3, H4, H5, H6 and H7": "1 C at 1.08 to 1.09 Å", "N1, N3 and N4": "1 C at 1.30 to 1.32 Å and 1 N at 1.36 to 1.37 Å (C–N–N 107 to 114°)", "N2": "1 N at 1.36 Å and 2 C at 1.36 and 1.38 Å", "Cl": "1 C at 1.82 Å"}, "lowest_mixture_of_other_formulas": [{"formula": "C", "share_of_atoms": 0.386}, {"formula": "C3H6N6", "space_group": "P2_1/c", "share_of_atoms": 0.341, "formation_energy_eV_per_atom": -0.23}, {"formula": "NH4Cl", "space_group": "P-43m", "share_of_atoms": 0.273, "formation_energy_eV_per_atom": -0.706, "structure_is_from": "the Materials Project"}], "energy_above_that_mixture_meV_per_atom": 320}, "measured": ["Measured at an unlisted temperature: a = 4.156 Å, b = 11.131 Å, c = 11.269 Å, α = 113.46°, β = 92.81° and γ = 99.06° (Burton-Pye et al., Dalton transactions, 2005; COD 7000071). The relaxed volume is 5.5% smaller. In the measured cell, the relaxed fractional coordinates put every atom but H within 0.07 Å of its measured place, and every H within 0.22 Å. A measured place of H is often rough, above all where it was found with X-rays, which hardly see H and put it too near the atom that it is bonded to.", "Measured: volume 11.31 Å³/atom (293 K, diffraction).", "Measured: volume 10.65 Å³/atom (293 K, diffraction)."], "structure": {"cell": {"a": 4.012, "b": 10.998, "c": 11.194, "alpha": 113.42, "beta": 91.97, "gamma": 100.33}, "sites": [["C", "2i", 0.0183, 0.1226, 0.1676], ["C", "2i", 0.0256, 0.8243, 0.4833], ["C", "2i", 0.0331, 0.1187, 0.387], ["C", "2i", 0.0498, 0.8235, 0.6984], ["C", "2i", 0.1663, 0.7086, 0.4367], ["C", "2i", 0.1943, 0.7071, 0.6503], ["C", "2i", 0.2254, 0.675, 0.0723], ["C", "2i", 0.2508, 0.6501, 0.519], ["C", "2i", 0.2736, 0.6564, 0.7446], ["C", "2i", 0.2837, 0.6487, 0.9365], ["H", "2i", -0.0351, 0.6853, 0.0901], ["H", "2i", 0.0459, 0.1334, 0.5836], ["H", "2i", 0.1282, 0.033, 0.1299], ["H", "2i", 0.1521, 0.0318, 0.3503], ["H", "2i", 0.2117, 0.6636, 0.335], ["H", "2i", 0.2959, 0.5959, 0.0972], ["H", "2i", 0.3619, 0.5615, 0.4807], ["N", "2i", 0.0403, 0.8279, 0.9172], ["N", "2i", 0.1855, 0.7181, 0.8689], ["N", "2i", 0.4227, 0.5563, 0.7378], ["N", "2i", 0.4277, 0.5522, 0.8585], ["Cl", "2i", 0.4921, 0.8348, 0.1876]], "relaxed_in": "r²SCAN+rVV10", "before_relaxation": {"source": "a measured one from the Crystallography Open Database", "space_group": "P-1", "cell": {"a": 4.156, "b": 11.131, "c": 11.269, "alpha": 113.46, "beta": 92.81, "gamma": 99.06}, "sites": [["C", "2i", 0.0143, 0.1248, 0.1685], ["C", "2i", 0.0241, 0.821, 0.4846], ["C", "2i", 0.0337, 0.1219, 0.3874], ["C", "2i", 0.0508, 0.8215, 0.698], ["C", "2i", 0.1663, 0.7087, 0.4392], ["C", "2i", 0.1972, 0.7085, 0.6511], ["C", "2i", 0.2386, 0.6784, 0.0713], ["C", "2i", 0.2543, 0.6526, 0.5219], ["C", "2i", 0.2774, 0.6582, 0.7456], ["C", "2i", 0.2919, 0.6511, 0.9366], ["H", "2i", 0.0094, 0.6825, 0.0809], ["H", "2i", 0.0329, 0.1418, 0.5722], ["H", "2i", 0.1095, 0.0495, 0.1409], ["H", "2i", 0.1281, 0.0464, 0.3577], ["H", "2i", 0.2024, 0.6712, 0.3523], ["H", "2i", 0.2877, 0.6058, 0.0916], ["H", "2i", 0.3513, 0.5778, 0.4914], ["N", "2i", 0.0471, 0.8286, 0.9166], ["N", "2i", 0.1935, 0.719, 0.8684], ["N", "2i", 0.4245, 0.5596, 0.739], ["N", "2i", 0.4323, 0.5563, 0.8604], ["Cl", "2i", 0.491, 0.8327, 0.1844]]}}, "notes_on_the_results": {"notes": ["DFT reaches this structure both by itself and after a learned potential has taken the relaxation's first steps. No distortion of lower symmetry was looked for, except any that an order of spins or orbitals brings, so the crystal may be unstable against one.", "Its volume ends 6% smaller than in the measured structure from which it began. The calculation leaves out thermal and zero-point expansion.", "The strongest bonds, judged by their lengths, form separate C₁₀H₇N₄Cl groups, and the shortest contact between those is H–H at 2.05 Å. Between atoms other than H it is N–N at 3.22 Å.", "No moments survive from a start with parallel spins.", "The band gap is indirect, from a point near k = (−0.48, 0.3, 0.14) to the zone-boundary point k = (0.5, 0, −0.5). At their nearest, the two edges' k-points lie 0.23 Å⁻¹ apart. The least direct gap lies at the zone-boundary point k = (0.5, 0, −0.5). Here k is in the reciprocal axes of the conventional cell."]}, "run_times": {"relaxation_and_ground_state": ["The learned potential PET-MAD, first guess at the structure, which DFT may not use (44 atoms): 27 s on 4 vCPUs (AMD EPYC).", "r²SCAN+rVV10 single point, 2 runs (44 atoms, 20 k-points, spin-polarised): 11 to 14 s each on 16 vCPUs (AMD EPYC).", "r²SCAN+rVV10 relaxation, 5 runs (44 atoms): from 8 s (20 k-points, 2 steps) to 22 s (20 k-points, 16 steps) on 16 vCPUs (AMD EPYC), summing to 71 s.", "r²SCAN+rVV10 single point with band energies, 3 runs (44 atoms, 20 k-points): from 7 s (bands at 15 k-points) to 19 s (bands at 106 k-points) on 16 vCPUs (AMD EPYC), summing to 38 s.", "Together these used 38 vCPU-minutes."]}}